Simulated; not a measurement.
{"formula": "Mg12CuIn3", "space_group": "P4/mmm", "property": "Bader charges", "method": {"name": "r²SCAN, with Bader's analysis of the density", "program": "our DFT code", "known_error": "In our tests on over 100 crystals, our DFT code's and VASP's mean charges of an element differed by 0.01 e in the median, and by about 0.3 e at most, in perchlorates, where our DFT code's match a calculation with all the electrons."}, "notes": ["Sites are numbered by element in the order of the structure's list, and are given only where an element's atoms differ by 0.05 e or more.", "A Bader charge is not an oxidation state: in a salt it's usually smaller, and in an alloy it also counts how the atoms share the space.", "Our own script averages the atoms' charges, and gives any maximum of the density on a bond between two like atoms of a non-metal or metalloid to those atoms.", "Electrons between the atoms, as in an electride, count as an atom's unless the density has a maximum there."], "structure": {"cell": {"a": 4.42, "c": 17.399}, "sites": [["Mg", "1a", 0, 0, 0], ["Mg", "1b", 0, 0, 0.5], ["Mg", "2g", 0, 0, 0.2411], ["Mg", "4i", 0, 0.5, 0.1118], ["Mg", "4i", 0, 0.5, 0.3705], ["Cu", "1c", 0.5, 0.5, 0], ["In", "1d", 0.5, 0.5, 0.5], ["In", "2h", 0.5, 0.5, 0.241]], "relaxed_in": "r²SCAN", "starting_structure": "a calculated one from the Alexandria database"}, "values": {"mean_charges_e": {"Mg": 1.04, "Cu": -2.72, "In": -3.27}, "charges_of_unlike_sites_e": {"Mg1": -0.43, "Mg2": 1.19, "Mg3": 1.18, "Mg4": 1.24, "Mg5": 1.1, "In1": -3.39, "In2": -3.21}, "mean_basin_volumes_Å3": {"Mg": 11.5, "Cu": 39.6, "In": 54.3}}, "ground_state": {"method": "r²SCAN", "program": "our DFT code", "energy_above_hull_meV_per_atom": 36, "magnetic_order": "none"}, "run_times": {"this_property": ["Our DFT code, r²SCAN single point with Bader charges (16 atoms, 256 k-points): 46 s on 4 vCPUs (AMD EPYC)."]}}